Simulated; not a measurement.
{"formula": "LaIr2GeP", "space_group": "P4/nmm", "property": "relaxed structure and formation energy", "method": {"name": "r²SCAN", "program": "dft", "known_error": "On compounds other than oxides and halides in our tests, it missed measured formation enthalpies by 0.06 eV per atom and volumes by 1.6% on average. Its competing phases and elements may have used any of our builds. Put on one zero, their energies agreed within 0.13 meV per atom in nine of ten, but about one magnetic run in fifty ended in another state."}, "notes": ["A learned potential took the relaxation's first steps, and DFT finished it. No distortion of lower symmetry was looked for, except any that an order of spins or orbitals brings, so the crystal may be unstable against one.", "The values with spin–orbit coupling rest on a further run, with no atom moved. All the others leave it out.", "The hull is built from a list of measured and predicted phases of these elements, in the same method. Most of those were relaxed by a learned potential and then loosely by DFT, which in a few left the potential's cell as it was.", "In our tests the cohesive energies of 22 transition metals missed by 0.4 eV per atom on average, and a compound carries its elements' errors in proportion.", "The states at the Fermi level are averaged over about 0.1 eV.", "A label such as Ir1 counts that element's sites, in the structure's order.", "Our list of phases has no other structure of this formula, so none was compared."], "structure": {"origin_choice": 2, "cell": {"a": 4.175, "c": 10.124}, "sites": [["La", "2c", 0.25, 0.25, 0.2509], ["Ir", "2a", 0.75, 0.25, 0], ["Ir", "2c", 0.25, 0.25, 0.639], ["Ge", "2b", 0.75, 0.25, 0.5], ["P", "2c", 0.25, 0.25, 0.8677]], "relaxed_in": "r²SCAN", "before_relaxation": {"source": "a calculated one from the Open Quantum Materials Database", "space_group": "P4/nmm", "origin_choice": 2, "cell": {"a": 4.184, "c": 10.204}, "sites": [["La", "2c", 0.25, 0.25, 0.2496], ["Ir", "2a", 0.75, 0.25, 0], ["Ir", "2c", 0.25, 0.25, 0.6406], ["Ge", "2b", 0.75, 0.25, 0.5], ["P", "2c", 0.25, 0.25, 0.8679]]}}, "values": {"formation_energy_eV_per_atom": -0.976, "energy_above_hull_meV_per_atom": 35, "cohesive_energy_eV_per_atom": 6.07, "band_gap_eV": 0.0, "states_at_fermi_level_per_eV_per_atom": 0.42, "unenhanced_sommerfeld_coefficient_mJ_per_K2_per_mol_of_atoms": 0.99, "density_g_per_cm3": 11.8, "volume_Å3_per_atom": 17.65, "magnetic_order": "none", "formation_energy_with_spin_orbit_eV_per_atom": -0.967, "band_gap_with_spin_orbit_eV": 0.0, "states_at_fermi_level_with_spin_orbit_per_eV_per_atom": 0.43, "dimensions_of_bonding": 3, "is_polar": false, "nearest_neighbours_Å": {"Ir–P": 2.32, "Ir–Ge": 2.52, "La–Ir": 3.16}, "neighbours": {"La": "8 Ir (4 at 3.16 and 4 at 3.29 Å), 4 P at 3.19 Å and 4 Ge at 3.27 Å [1 more P at 3.88 Å]", "Ir1": "4 P at 2.48 Å, 4 Ir at 2.95 Å and 4 La at 3.29 Å [IrP₄ tetrahedron, angles 107 to 115°]", "Ir2": "1 P at 2.32 Å, 4 Ge at 2.52 Å and 4 La at 3.16 Å", "Ge": "4 Ir at 2.52 Å, 4 Ge at 2.95 Å and 4 La at 3.27 Å [distorted cuboctahedron]", "P": "5 Ir (1 at 2.32 and 4 at 2.48 Å) and 4 La at 3.19 Å"}, "lowest_mixture_of_other_formulas": [{"formula": "LaIr2Ge2", "space_group": "P4/nmm", "share_of_atoms": 0.5, "formation_energy_eV_per_atom": -0.869, "structure_is_from": "the Materials Project"}, {"formula": "LaIr2P2", "space_group": "C2", "share_of_atoms": 0.5, "formation_energy_eV_per_atom": -1.153, "structure_is_from": "our own calculations"}], "energy_above_that_mixture_meV_per_atom": 35}, "notes_on_the_results": {"notes": ["Through its 4 P, La shares edges with 4 La and 4 Ir, and corners with 4 La (La–P–La 136°) and 12 Ir. Through its 4 P, Ir1 shares edges with 4 La and 4 Ir, and corners with 8 La and 8 Ir (Ir–P–Ir 115 to 123°). Through its 1 P, Ir2 shares corners with 4 La and 4 Ir (Ir–P–Ir 123°). That count leaves out Ge.", "The formation energy is relative to double hcp La, fcc Ir, diamond Ge and black P (measured enthalpies usually start from red P or else from white P, which lies higher).", "No lower state came from starting with parallel spins."]}, "run_times": {"relaxation_and_ground_state": ["The learned potential PET-MAD, first guess at the structure, which DFT may not use (10 atoms): 12 s on 4 vCPUs (AMD EPYC).", "r²SCAN single point, 5 runs (10 atoms): from 11 s (64 k-points, spin-polarised) to 20 s (486 k-points) on 4 vCPUs (AMD EPYC), summing to 72 s.", "r²SCAN relaxation, 2 runs (10 atoms): 9 s (256 k-points, 6 steps) and 11 s (486 k-points, 5 steps) on 16 vCPUs (AMD EPYC).", "r²SCAN single point with band energies (10 atoms, 256 k-points, bands at 126 k-points): 12 s on 16 vCPUs (AMD EPYC).", "r²SCAN single point with density of states (10 atoms, 147 k-points, 1,176-point k-mesh for the density of states): 18 s on 4 vCPUs (AMD EPYC).", "r²SCAN+SOC single point with density of states (10 atoms, 147 k-points, 1,176-point k-mesh for the density of states): 28 s on 16 vCPUs (AMD EPYC).", "Together these used 23 vCPU-minutes."]}}